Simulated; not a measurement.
{"formula": "Na3Pa2NpN6", "space_group": "C2/m", "property": "relaxed structure and formation energy", "method": {"name": "r²SCAN", "program": "dft", "known_error": "On compounds of Pa to Cm in our tests, with or without rVV10, it missed over 50 measured formation enthalpies by 0.07 to 0.08 eV per atom and 147 volumes by 2.2% on average."}, "notes": ["A learned potential took the relaxation's first steps, and DFT finished it. No distortion of lower symmetry was looked for, except any that an order of spins or orbitals brings, so the crystal may be unstable against one.", "In our tests the cohesive energies of Th to Cm missed by up to 1 eV per atom.", "A label such as Na1 counts that element's sites, in the structure's order.", "The formation energy is relative to bcc Na, tetragonal Pa, α-Np and N₂ molecules.", "A partly filled 5f shell has several states in r²SCAN, and a calculation can end in one that is up to 0.1 eV per atom above the lowest, with another gap and another ranking of the magnetic orders.", "The moments on neptunium are the spins alone, without the orbital moment, which opposes the spin and is usually as large or larger. The real moments on neptunium, and their order, may be quite different, or they may vanish.", "Protactinium and neptunium have no stable isotopes, so this crystal is radioactive.", "r²SCAN can choose the wrong magnetic order, or give one to a crystal that really has none."], "caution": "Some of these results are doubtful; see the notes after them.", "values": {"formation_energy_eV_per_atom": -1.319, "cohesive_energy_eV_per_atom": 5.41, "band_gap_eV": 0.87, "gap_is_direct": false, "least_direct_gap_eV": 0.93, "density_g_per_cm3": 7.69, "volume_Å3_per_atom": 15.34, "magnetic_order": "antiferromagnetic", "kind_of_order_is_decided_in_this_method": false, "net_moment_μB_per_formula_unit": 0.0, "dimensions_of_bonding": 3, "is_polar": false, "nearest_neighbours_Å": {"Np–N": 2.24, "Pa–N": 2.28, "Na–N": 2.66}, "neighbours": {"Na1": "6 N (2 at 2.69 and 4 at 2.70 Å) [NaN₆ octahedron, angles 80 to 100°]", "Na2": "6 N (2 at 2.66, 2 at 2.72 and 2 at 2.80 Å) [NaN₆ octahedron, angles 82 to 100°]", "Pa": "6 N (2 at 2.28 and 4 at 2.32 Å), 6 Na (4 at 3.47 and 2 at 3.52 Å), 3 Pa (1 at 3.52 and 2 at 3.57 Å) and 3 Np at 3.55 Å [PaN₆ octahedron, angles 76 to 103°]", "Np": "6 N (4 at 2.24 and 2 at 2.34 Å), 6 Na (4 at 3.44 and 2 at 3.47 Å) and 6 Pa at 3.55 Å [NpN₆ octahedron, angles 79 to 101°]", "N1": "2 Pa at 2.28 Å, 1 Np at 2.34 Å and 3 Na (2 at 2.66 and 1 at 2.69 Å)", "N2": "1 Np at 2.24 Å, 2 Pa at 2.32 Å and 3 Na (1 at 2.70, 1 at 2.72 and 1 at 2.80 Å)"}, "shortest_distances_of_other_pairs_Å": {"Na–Na": 3.41}}, "structure": {"cell": {"a": 6.176, "b": 10.619, "c": 5.988, "beta": 110.38}, "sites": [["Na", "2a", 0, 0, 0], ["Na", "4g", 0, 0.3396, 0], ["Pa", "4h", 0, 0.1655, 0.5], ["Np", "2d", 0, 0.5, 0.5], ["N", "4i", 0.2241, 0, 0.6875], ["N", "8j", 0.223, 0.3374, 0.6808]], "relaxed_in": "r²SCAN", "before_relaxation": {"source": "a calculated one from the Alexandria database", "space_group": "C2/m", "cell": {"a": 6.164, "b": 10.679, "c": 6.032, "beta": 109.86}, "sites": [["Na", "2a", 0, 0, 0], ["Na", "4g", 0, 0.3387, 0], ["Pa", "4h", 0, 0.1668, 0.5], ["Np", "2d", 0, 0.5, 0.5], ["N", "4i", 0.2319, 0, 0.6803], ["N", "8j", 0.2239, 0.3361, 0.6805]]}}, "notes_on_the_results": {"notes": ["Through its 6 N, each Na shares edges with 6 Na, 4 Pa and 2 Np, and corners with 4 Pa and 2 Np. Through its 6 N, Pa shares edges with 6 Na, 3 Pa and 3 Np, and corners with 6 Na. Through its 6 N, Np shares edges with 6 Na and 6 Pa, and corners with 6 Na.", "No energy above the hull was calculated in this method.", "The magnetic order is undecided, since the lowest states are too close to rank with confidence.", "The gap depends on the order: in r²SCAN and on the same k-points, another state, with a net moment of 2.0 μB per formula unit, has a gap that is 0.13 eV narrower.", "Its gap is called direct or indirect in the zone of the magnetic cell, which is twice as large as the crystal's primitive cell and folds its bands. r²SCAN puts the filled 5f levels of neptunium too high and the empty ones too low, so the real gap may be much wider than r²SCAN's. Spin–orbit coupling, which is left out, splits the 5f bands of protactinium and neptunium, and may change the band gap markedly.", "The f electrons can settle in several states here, and a plain start needn't reach the lowest. So after a first relaxation and search of the magnetic orders, the DFT code searched for it, on coarse settings and with no symmetry imposed. The r²SCAN structure and order were then found again, starting from that search's orbitals. A lower state may still exist, as in a larger cell. Each search of the orbitals was also tried with a negligible U, of 10⁻⁶ eV, which can change where it ends. The crystal isn't compared with competing phases, since their orbitals weren't searched in that way. The ground state wasn't run with spin–orbit coupling."]}, "run_times": {"relaxation_and_ground_state": ["The learned potential PET-OMat, first guess at the structure, which DFT may not use (12 atoms): 13 s on 4 vCPUs (AMD EPYC).", "r²SCAN single point, 22 runs: from 32 s (12 atoms, 5×5×5 k-mesh, light settings) to 8.8 min (24 atoms, 60 k-points, spin-polarised) on 4 vCPUs (Intel Xeon), summing to 80 min.", "r²SCAN single point, 18 runs (spin-polarised): from 22 s (12 atoms, 150 k-points, light settings) to 3.8 min (24 atoms, 90 k-points, light settings) on 16 vCPUs, summing to 27 min.", "r²SCAN relaxation, 7 runs (spin-polarised): from 2.9 min (12 atoms, 252 k-points, 8 steps) to 13 min (12 atoms, 5×5×5 k-mesh, 9 steps) on 16 vCPUs (Intel Xeon), summing to 43 min.", "r²SCAN search for the lowest filling of the orbitals, 6 runs (spin-polarised, light settings): from 50 s (12 atoms, 3×3×3 k-mesh) to 5.3 min (24 atoms, 12 k-points) on 4 vCPUs (Intel Xeon), summing to 13 min.", "r²SCAN relaxation, with its SCF unconverged (12 atoms, 5×5×5 k-mesh, spin-polarised, 23 steps): 74 min on 4 vCPUs (Intel Xeon).", "r²SCAN single point with band energies, 2 runs (24 atoms, 108 k-points, spin-polarised): 5.3 min (bands at 68 k-points) and 6.6 min (bands at 227 k-points) on 16 vCPUs (Intel Xeon).", "Together these used 33 vCPU-hours."]}}